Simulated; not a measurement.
{"formula": "Co", "space_group": "P6_3/mmc", "property": "the elastic constants, and the bulk, shear and Young's moduli", "method": {"name": "small strains, starting from the crystal as relaxed in BLYP", "program": "our DFT code", "run_in": "BLYP", "as_run": ["Our DFT code strained the relaxed crystal, in BLYP."], "in_general": "The cell is strained slightly along each independent direction, its atoms are relaxed, and the elastic constants are read from the stresses, in the ground state's own method and magnetic order. The moduli are Hill's means for a dense polycrystal at 0 K. They say how a perfect crystal gives at first, and nothing of when it yields or breaks. Our DFT code, VASP or ABINIT gives the forces and stresses, and our own scripts fit the constants to them. Outside our DFT code they also relax the atoms, and they correct VASP's stress for its cutoff."}, "notes": ["Our DFT code strained the relaxed crystal, in BLYP."], "values": {"bulk_modulus_in_GPa": 188, "shear_modulus_in_GPa": 86, "Young's_modulus_in_GPa": 224}, "structure": {"cell": {"a": 2.532, "c": 4.089}, "sites": [["Co", "2c", "1/3", "2/3", 0.25]], "relaxed_in": "BLYP", "starting_structure": "a measured one from the Crystallography Open Database"}, "notes_on_the_results": {"notes": ["Elastic constants in GPa (atoms relaxed under strains of about 2%, x along a and y in the plane of a and b): C₁₁ = 307, C₁₂ = 149, C₁₃ = 108, C₃₃ = 344, C₄₄ = 79.2.", "A polycrystal, by Hill's mean: bulk modulus 188 GPa, shear modulus 85.9 GPa, Young's modulus 224 GPa, Poisson's ratio 0.30."]}, "run_times": {"this_calculation": ["Our DFT code, BLYP relaxation in a fixed cell for the elastic constants, 5 runs (2 atoms, 20,480 k-points, spin-polarised): from 6 s (1 step) to 86 s (3 steps) on 16 vCPUs, summing to 2.7 min."]}}